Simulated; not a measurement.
{"formula": "LaMgGe", "space_group": "P4/nmm", "property": "electric field gradients and quadrupole couplings", "method": {"name": "r²SCAN", "program": "dft", "known_error": "In our tests on 74 crystals, none a known magnet or with a U, 83 quadrupole couplings lay typically 10% from the measured ones, but small ones can be far off, and in four salts with nearly degenerate d orbitals Fe's Mössbauer splittings were mostly 1.6 to 3 times too large."}, "notes": ["The gradients are for atoms at rest. Vzz is the tensor's principal value of largest size. A coupling is the size of eQVzz/h, for the isotope's tabulated quadrupole moment Q (Stone, IAEA, INDC(NDS)-0833, 2021).", "The gradients are those of the magnetic state, whose order, uneven filling of the orbitals or slight distortion can give a site a gradient or an asymmetry that the structure's symmetry forbids. Where it makes a site's atoms differ, the largest is given. An NQR line leaves out the hyperfine field of that order, which would split it.", "The remaining notes are on the crystal's structure and ground state.", "r²SCAN can give a metal moments that are too large, or that the real one lacks, and can choose the wrong order."], "caution": "Some of these results are doubtful; see the notes after them.", "values": {"sites": {"La": {"Vzz_1e21_V_per_m2": 6.03, "asymmetry": 0.0, "Vzz_axis": "along c (towards a neighbouring Ge)", "isotope": "139La", "quadrupole_coupling_size_MHz": 30.0, "highest_NQR_line_MHz": 6.44}, "Mg": {"Vzz_1e21_V_per_m2": -0.42, "asymmetry": 0.0, "isotope": "25Mg", "quadrupole_coupling_size_MHz": 2.02, "highest_NQR_line_MHz": 0.606}, "Ge": {"Vzz_1e21_V_per_m2": 5.2, "asymmetry": 0.0, "isotope": "73Ge", "quadrupole_coupling_size_MHz": 24.7, "highest_NQR_line_MHz": 4.11}}}, "structure": {"origin_choice": 2, "cell": {"a": 4.369, "c": 7.806}, "sites": [["La", "2c", 0.25, 0.25, 0.3535], ["Mg", "2a", 0.75, 0.25, 0], ["Ge", "2c", 0.25, 0.25, 0.7749]], "relaxed_in": "r²SCAN", "starting_structure": "a calculated one from the Alexandria database"}, "ground_state": {"method": "r²SCAN", "program": "dft", "energy_above_hull_meV_per_atom": 1, "magnetic_order": "ferromagnetic"}, "notes_on_the_results": {"notes": ["At Mg and Ge, a coarser mesh of k-points may change the gradient by up to a quarter, or by 0.04 × 10²¹ V/m² where it is small."]}, "run_times": {"this_property": ["r²SCAN single point with electric field gradients, 2 runs (6 atoms, spin-polarised): 27 s (1,280 k-points) and 28 s (2,700 k-points) on 16 vCPUs (AMD EPYC)."]}}